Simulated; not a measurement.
{"formula": "Sr2O(CN2)", "space_group": "R-3m", "property": "phonon spectrum", "method": {"name": "harmonic phonons by finite displacements in r²SCAN", "program": "The DFT code for the forces and phonopy 4.13 for the interpolation, with our own scripts for the force constants and sums", "known_error": "In our tests of r²SCAN on insulators without moments, the highest optical frequency at Γ, without any longitudinal shift, was typically 1.3% from the measured one (91 crystals) and the entropy at 298 K 1.2% (62), with nine in ten within about 6 and 4%, but one soft polar mode was 30% too low."}, "notes": ["The force constants are from frozen waves at 8 distinct wavevectors, on a superlattice that is at least 15 Å across.", "The LO–TO splitting is from Born charges and ε∞ found by perturbation theory with r²SCAN.", "The optical frequencies at Γ are without the shift of the longitudinal modes.", "The sums over the modes are given whether or not the crystal survives to each temperature, and leave out anharmonicity and thermal expansion.", "An instability between the calculated wavevectors could be missed, as could a weak one to a uniform strain.", "The Debye temperature is that of a Debye spectrum with the same mean frequency, and can lie far from the usual one, which rests on the sound waves.", "The dispersion's lines are in the reciprocal axes of the conventional cell, and run from Γ up to the wave that doubles the primitive cell. A point with * is interpolated, which is least sure for the lowest branches, and can make a real mode imaginary. At ζ = 0 the longitudinal modes have their shift for that direction.", "Wavevectors q are in the reciprocal axes of the conventional cell.", "The remaining notes are on the crystal's structure and ground state.", "The gap in r²SCAN is typically 20 to 30% too narrow, by our tests."], "values": {"has_imaginary_modes": false, "highest_frequency_cm-1": 2219, "optical_frequencies_at_gamma_cm-1": [75, 75, 200, 200, 202, 219, 235, 235, 246, 246, 347, 656, 656, 1322, 2135], "highest_longitudinal_frequency_at_gamma_cm-1": 2219, "frequencies_at_zone_boundary_cm-1": {"q = (0, 0, 3/2)": [18, 18, 72, 72, 128, 130, 205, 205, 222, 222, 253, 253, 317, 419, 656, 656, 1322, 2219], "q = (1/2, 0, 1/2)": [86, 98, 107, 120, 173, 174, 220, 226, 235, 250, 259, 266, 288, 376, 659, 671, 1319, 2051], "q = (0, 1/2, 1)": [92, 95, 101, 103, 150, 212, 216, 220, 234, 236, 254, 276, 315, 360, 659, 671, 1319, 2051]}, "dispersion_cm-1": {"(ζ, 0, 0)": {"ζ = 0": [0, 0, 0, 75, 75, 200, 202, 219, 235, 235, 246, 246, 347, 377, 656, 665, 1322, 2135], "ζ = 3/8*": [80, 88, 103, 134, 146, 176, 218, 225, 230, 250, 254, 258, 315, 371, 659, 670, 1319, 2063], "ζ = 3/4": [64, 68, 91, 116, 134, 161, 211, 216, 227, 233, 250, 271, 340, 360, 658, 667, 1320, 2102], "ζ = 9/8*": [40, 59, 76, 77, 104, 160, 206, 219, 224, 228, 254, 259, 327, 391, 657, 661, 1320, 2169], "ζ = 3/2": [92, 95, 101, 103, 150, 212, 216, 220, 234, 236, 254, 276, 315, 360, 659, 671, 1319, 2051]}, "(ζ, ζ, 0)": {"ζ = 0": [0, 0, 0, 75, 75, 200, 202, 219, 235, 235, 246, 246, 347, 377, 656, 665, 1322, 2135], "ζ = 1/6*": [68, 82, 103, 128, 138, 157, 218, 227, 235, 235, 256, 262, 330, 367, 659, 669, 1319, 2081], "ζ = 1/4": [88, 114, 121, 136, 141, 177, 225, 230, 232, 255, 260, 266, 318, 348, 662, 669, 1319, 2051], "ζ = 1/3*": [94, 100, 132, 142, 170, 172, 228, 231, 231, 258, 268, 273, 325, 325, 666, 666, 1318, 2042], "ζ = 1/2": [92, 95, 101, 103, 150, 212, 216, 220, 234, 236, 254, 276, 315, 360, 659, 671, 1319, 2051]}, "(0, 0, ζ)": {"ζ = 0": [0, 0, 0, 75, 75, 200, 200, 202, 235, 235, 246, 246, 303, 421, 656, 656, 1322, 2219], "ζ = 3/8*": [7, 7, 34, 74, 74, 195, 201, 201, 232, 232, 248, 248, 305, 420, 656, 656, 1322, 2219], "ζ = 3/4*": [13, 13, 67, 73, 73, 179, 202, 202, 228, 228, 251, 251, 310, 420, 656, 656, 1322, 2219], "ζ = 9/8*": [17, 17, 72, 72, 99, 156, 204, 204, 224, 224, 253, 253, 315, 419, 656, 656, 1322, 2219], "ζ = 3/2": [18, 18, 72, 72, 128, 130, 205, 205, 222, 222, 253, 253, 317, 419, 656, 656, 1322, 2219]}}, "density_of_states": {"bin_width_cm-1": 200, "percent_of_modes": [33, 45, 0, 11, 0, 0, 6, 0, 0, 0, 5, 0]}, "mean_frequency_cm-1": 419, "mean_frequency_by_element_cm-1": {"Sr": 135, "C": 852, "O": 274, "N": 559}, "debye_temperature_of_the_mean_frequency_K": 804, "widest_gap_cm-1": 720, "branch_groups": [{"branches": 14, "range_cm-1": [0, 421], "kinetic_energy_percent": {"Sr": 43, "N": 29, "O": 21}}, {"branches": 2, "range_cm-1": [656, 671], "kinetic_energy_percent": {"C": 65, "N": 35}}, {"branches": 1, "range_cm-1": [1318, 1322], "kinetic_energy_percent": {"N": 100}}, {"branches": 1, "range_cm-1": [2042, 2219], "kinetic_energy_percent": {"C": 71, "N": 29}}], "zero_point_energy_meV_per_atom": 77.9, "vibrational_free_energy_meV_per_atom": {"50 K": 78, "100 K": 75, "200 K": 63, "298 K": 43, "600 K": -56, "1000 K": -240}, "vibrational_entropy_J_per_K_mol_atoms": {"50 K": 2.0, "100 K": 6.9, "200 K": 16.4, "298 K": 23.6, "600 K": 38.0, "1000 K": 49.7}, "isochoric_heat_capacity_J_per_K_mol_atoms": {"50 K": 4.2, "100 K": 10.5, "200 K": 16.6, "298 K": 19.1, "600 K": 22.1, "1000 K": 23.5}, "isochoric_specific_heat_at_298_K_J_per_g_K": 0.496, "mean_on_site_force_constant_N_per_m": {"Sr": 115, "C": 868, "O": 75, "N": 490}, "rms_displacement_along_one_axis_at_298_K_Å": {"Sr": 0.095, "C": 0.094, "O": 0.103, "N": 0.11}, "rms_displacement_along_one_axis_at_0_K_Å": {"Sr": 0.042, "C": 0.059, "O": 0.065, "N": 0.065}, "rms_displacement_by_axis_at_298_K_Å": {"Sr": {"c": 0.094, "perpendicular to c": 0.095}, "C": {"c": 0.086, "perpendicular to c": 0.098}, "O": {"c": 0.098, "perpendicular to c": 0.105}, "N": {"c": 0.087, "perpendicular to c": 0.12}}}, "structure": {"cell": {"a": 3.806, "c": 24.217}, "sites": [["Sr", "6c", 0, 0, 0.2268], ["C", "3a", 0, 0, 0], ["O", "3b", 0, 0, 0.5], ["N", "6c", 0, 0, 0.0507]], "relaxed_in": "r²SCAN", "starting_structure": "a calculated one, made by putting other elements into a structure from the Materials Project or the Crystallography Open Database and relaxing it with the learned potential PET-OMat"}, "ground_state": {"method": "r²SCAN", "program": "dft", "energy_above_hull_meV_per_atom": 27, "magnetic_order": "none"}, "notes_on_the_results": {"notes": ["The zone's boundary is listed only where a wave doubles the cell. The softest mode there has 79% of its kinetic energy on Sr and 14% on N, and moves the atoms mostly perpendicular to c."]}, "run_times": {"this_property": ["r²SCAN single point, 26 runs: from 7 s (6 atoms, 128 k-points) to 19 s (12 atoms, 64 k-points) on 4 vCPUs (AMD EPYC), summing to 6.1 min.", "r²SCAN single point, 22 runs (24 atoms, 32 k-points): 6 to 13 s each on 16 vCPUs (AMD EPYC), summing to 3.6 min.", "r²SCAN DFPT permittivity and Born charges with their ground state (6 atoms, 100 k-points, further k-points of its own for the field's response): 15 s on 4 vCPUs (AMD EPYC).", "phonopy, phonon spectrum and thermal properties from given force constants (6 atoms): 2 s on 4 vCPUs (AMD EPYC).", "phonopy, phonon density of states from given force constants (6 atoms): 2 s on 4 vCPUs (AMD EPYC).", "phonopy, phonon dispersion from given force constants (6 atoms): 2 s on 4 vCPUs (AMD EPYC).", "Together these used 84 vCPU-minutes."]}}